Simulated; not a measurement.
{"material": "amorphous Sb₅₃Te₄₇", "family": "selector and phase-change alloys", "design": {"base": "Te", "second": "Sb", "second_percent": 53, "third": null, "third_percent": 0, "fourth": null, "fourth_percent": 0}, "nominal_atomic_percent": {"Sb": 53.0, "Te": 47.0}, "method": "One cell of this glass, which learned potentials quenched from the melt and DFT then relaxed. One cell's values scatter about the glass's. The melts were cooled under a load, which was chosen to bring six trial glasses near their measured densities. So fast a quench leaves more disorder than a real glass has, and the composition may really crystallise or unmix. The cells were relaxed in r²SCAN+rVV10 at one k-point, without spin, first by VASP and then more tightly by our DFT code, which moved this cell's atoms by up to 0.13 Å. The density, the neighbours, the spectrum and HSE06's levels are our DFT code's, of the cells as it left them. The moduli, the formation energy and any dielectric constant are VASP's, of the cells as VASP had left them. A cell counts as relaxed if no force is over 0.15 eV/Å. A learned potential proposes how the ions follow a strain or a field, and directions in which it slides are pinned. That can leave one cell's modulus a fifth too high. The moduli are Voigt's averages, an upper bound. Neighbours are counted within 0.4 Å of the sum of their covalent radii but not across four-membered rings, and their means are over the atoms. The mean bond length averages each kind of bond's median. The formation energy is from the elements' crystals and molecules, whose runs had their own cutoff and k-meshes, with no correction. The electrons' responses are plain r²SCAN's. The spectrum is our DFT code's, of independent electrons on a 2×2×2 mesh, with the empty bands raised by HSE06's shift. Tauc's line is fitted where α is 100,000 to 400,000 per cm. The index is at 1550 nm, from that spectrum alone. The index leaves out the defects' absorption, below the Tauc gap or under 0.25 eV in r²SCAN. A nearly gapless cell's index can be a fifth from the others'. In plain r²SCAN this cell's gap is 0.49 eV at Γ, but 0.14 eV on the spectrum's mesh, so a gap at Γ overstates its band gap.", "check_against_measurements": {"summary": "Against measurements on chalcogenide films and glasses, this method's mean error, and its root-mean-square error in a change, were: density 3% low and 4% (32 cases, and 1 with no value); Young's modulus 14% low and 20% (32 cases); index 7% high and 11% (18 cases); dielectric constant κ 4% high and 24% (8 cases, and 2 with no value); Tauc gap 22% low and 29% (27 cases). Over amorphous materials of all sorts, they were 1% high and 2% for 50 bond lengths, and 1% high and 13% for 53 coordination numbers. Between like materials the Tauc gap did no better than predicting no change. There were too few cases to judge dielectric constant κ. No formation energy or thermal conductivity was compared. The check didn't have our DFT code's relaxation, spectra and levels, so the errors with those are untested.", "properties": {"density": {"bar": "met", "least_change_taken_as_resolved": "10%"}, "Young's modulus": {"bar": "missed, with an error in a change of 20%, against a bar of 13% and 44% for predicting no change", "least_change_taken_as_resolved": "22%"}, "refractive index": {"bar": "missed, with an error in a change of 11%, against a bar of 3.5% and 22% for predicting no change", "least_change_taken_as_resolved": "13%"}, "mean bond length": {"bar": "missed, with an error in a change of 2.7% among films, against a bar of 2% and 22% for predicting no change", "least_change_taken_as_resolved": "4%"}, "mean coordination number": {"bar": "missed, with an error in a change of 13% (15% among films), against a bar of 10% and 69% for predicting no change", "least_change_taken_as_resolved": "17%"}}, "failed": {"Tauc gap, between like materials": "an error in a change of 29%, against a bar of 9% and 24% for predicting no change"}}, "atoms_in_the_cell": {"Sb": 52, "Te": 46}, "density_g_per_cm3": 5.875, "youngs_modulus_gpa": null, "mean_coordination": 2.653, "mean_bond_length_angstrom": 2.886, "formation_energy_ev_per_atom": 0.036, "refractive_index": 5.16, "tauc_gap_ev": 0.509, "bulk_modulus_gpa": null, "shear_modulus_gpa": null, "hse06_gap_between_levels_at_gamma_ev": 0.686, "failures": ["It gave no response to a field. As VASP had left it, its gap in r²SCAN is under 0.25 eV, which is too narrow for a finite field."], "structure_from_the_learned_potential": {"cubic_cell_side_angstrom": 14.813, "positions_angstrom": {"Sb": [[5.405, 9.714, 4.093], [1.722, 2.807, 9.468], [4.747, 0.705, 3.057], [10.903, 6.067, 5.896], [2.755, 10.546, 7.289], [8.517, 0.882, 12.796], [2.644, 10.401, 14.656], [9.957, 9.956, 4.577], [12.237, 1.275, 1.253], [5.361, 12.772, 9.076], [14.631, 3.714, 11.498], [2.826, 6.67, 2.824], [3.749, 4.703, 5.774], [13.681, 8.118, 12.71], [1.205, 6.112, 14.119], [13.288, 0.96, 12.079], [11.651, 11.868, 2.352], [12.96, 10.449, 8.146], [8.171, 2.999, 10.695], [7.451, 2.935, 5.127], [6.169, 9.536, 12.424], [10.745, 7.129, 1.09], [10.03, 2.438, 2.857], [2.549, 2.032, 5.578], [10.558, 13.819, 0.467], [14.579, 11.601, 2.095], [1.036, 14.093, 2.746], [2.782, 11.834, 9.862], [5.898, 4.511, 13.244], [9.238, 4.458, 8.383], [6.506, 7.424, 5.562], [12.305, 13.947, 6.419], [8.571, 5.321, 12.503], [1.355, 13.913, 8.532], [13.43, 5.916, 2.537], [5.907, 0.222, 11.395], [13.523, 11.498, 5.501], [3.241, 4.294, 0.539], [9.889, 14.018, 10.394], [6.192, 0.302, 5.536], [10.302, 10.534, 13.347], [4.15, 7.395, 12.558], [5.302, 3.044, 10.785], [4.993, 6.342, 9.926], [11.637, 4.234, 10.048], [13.968, 4.232, 0.209], [6.855, 10.362, 9.724], [6.043, 13.16, 0.311], [0.462, 7.086, 6.366], [8.522, 12.318, 5.539], [6.844, 6.118, 1.358], [6.954, 2.312, 0.059]], "Te": [[7.708, 0.439, 8.991], [4.162, 0.864, 7.557], [12.644, 8.163, 4.995], [6.167, 4.186, 7.319], [1.276, 12.592, 5.651], [11.157, 2.347, 13.395], [10.295, 12.36, 7.993], [13.754, 12.727, 9.631], [5.295, 3.824, 2.88], [12.311, 9.519, 0.601], [11.979, 5.981, 13.534], [13.68, 0.678, 3.932], [4.196, 12.573, 2.357], [0.832, 0.406, 0.1], [0.045, 6.466, 10.68], [4.493, 11.869, 12.984], [12.75, 5.979, 8.08], [9.31, 4.227, 0.803], [0.298, 11.936, 14.121], [1.277, 2.647, 1.817], [5.195, 11.893, 6.28], [2.398, 8.712, 4.813], [4.927, 8.609, 8.236], [10.406, 14.088, 4.306], [8.229, 12.14, 11.802], [0.772, 4.907, 4.197], [1.683, 0.34, 11.061], [0.544, 9.039, 8.637], [7.781, 10.925, 2.921], [9.853, 2.267, 6.756], [4.613, 0.65, 14.245], [2.017, 9.217, 12.149], [12.002, 13.044, 12.993], [7.797, 7.067, 10.436], [8.434, 6.635, 3.609], [2.424, 3.389, 12.676], [4.968, 8.383, 1.469], [11.397, 9.142, 11.173], [8.666, 8.72, 6.823], [7.499, 0.21, 2.451], [0.797, 8.038, 1.39], [8.448, 8.142, 14.504], [12.094, 3.958, 4.25], [0.194, 2.105, 7.174], [2.349, 5.599, 8.13], [12.206, 1.487, 9.455]]}}, "structure_relaxed_by_dft": {"cubic_cell_side_angstrom": 15.108, "positions_angstrom": {"Sb": [[5.541, 9.897, 4.011], [1.865, 2.849, 9.71], [4.916, 0.57, 3.159], [11.112, 6.111, 6.155], [2.632, 10.829, 7.273], [8.656, 0.947, 12.914], [2.774, 10.676, 14.717], [10.229, 9.998, 4.416], [12.495, 1.342, 1.315], [5.466, 12.867, 9.105], [15.095, 3.758, 11.759], [2.878, 6.699, 2.921], [3.77, 4.751, 5.913], [13.836, 8.1, 12.878], [0.829, 6.386, 14.56], [13.407, 1.066, 12.391], [12.302, 12.129, 2.235], [13.183, 10.627, 8.324], [8.341, 3.064, 10.932], [7.492, 2.922, 5.21], [6.284, 9.886, 12.533], [11.002, 7.895, 1.172], [10.322, 2.613, 2.924], [2.551, 2.023, 5.765], [10.96, 14.085, 0.491], [0.115, 12.046, 2.074], [1.06, 14.66, 2.759], [2.885, 11.886, 9.966], [5.912, 4.434, 13.335], [9.431, 4.451, 8.568], [6.635, 7.63, 5.523], [12.292, 14.1, 6.596], [8.568, 5.332, 12.744], [1.411, 14.043, 8.853], [13.699, 6.159, 2.799], [6.125, 0.224, 11.524], [13.642, 11.715, 5.663], [2.999, 4.654, 0.48], [10.131, 14.29, 10.644], [6.248, 0.24, 5.691], [10.57, 10.779, 13.417], [4.423, 7.672, 12.836], [5.497, 2.955, 10.859], [5.141, 6.545, 10.232], [11.807, 4.285, 10.208], [14.015, 4.44, 0.435], [6.862, 10.393, 9.734], [6.183, 13.478, 0.31], [0.552, 7.29, 6.551], [8.774, 12.272, 5.603], [6.919, 5.832, 1.558], [7.106, 2.365, 15.06]], "Te": [[7.957, 0.38, 9.222], [4.234, 0.812, 7.629], [12.755, 8.285, 5.334], [6.175, 4.23, 7.347], [1.107, 12.841, 5.812], [11.385, 2.512, 13.661], [10.497, 12.53, 8.257], [14.066, 12.877, 9.836], [5.312, 3.805, 2.866], [12.886, 9.926, 0.47], [12.05, 6.21, 14.132], [13.811, 0.601, 3.914], [4.283, 12.881, 2.289], [0.917, 0.663, 0.153], [0.032, 6.446, 10.888], [4.588, 12.162, 13.05], [13.01, 5.939, 8.258], [9.621, 4.395, 0.896], [0.502, 12.298, 14.376], [1.249, 2.898, 1.919], [5.109, 12.095, 6.364], [2.59, 8.758, 5.018], [4.885, 8.715, 8.473], [10.37, 14.357, 4.524], [8.538, 12.296, 11.974], [0.696, 5.045, 4.327], [1.99, 0.396, 11.26], [0.517, 9.196, 8.782], [7.939, 11.164, 2.996], [9.845, 2.267, 6.931], [4.817, 0.725, 14.539], [2.063, 9.156, 12.461], [12.355, 13.519, 13.197], [7.896, 7.185, 10.717], [8.52, 6.637, 3.664], [2.457, 3.171, 13.128], [5.141, 8.304, 1.642], [11.61, 9.187, 11.327], [8.77, 8.991, 6.715], [7.595, 0.149, 2.362], [0.884, 8.202, 1.608], [8.819, 8.861, 14.767], [12.324, 4.081, 4.422], [0.297, 2.138, 7.453], [2.4, 5.75, 8.197], [12.505, 1.583, 9.672]]}}, "structure_as_vasp_had_left_it": {"cubic_cell_side_angstrom": 15.103, "positions_angstrom": {"Sb": [[5.541, 9.916, 4.013], [1.881, 2.847, 9.706], [4.883, 0.59, 3.164], [11.076, 6.166, 6.177], [2.682, 10.794, 7.33], [8.647, 0.927, 12.924], [2.75, 10.672, 14.778], [10.229, 9.976, 4.38], [12.484, 1.352, 1.309], [5.49, 12.874, 9.124], [15.096, 3.737, 11.759], [2.874, 6.711, 2.914], [3.762, 4.738, 5.888], [13.834, 8.086, 12.871], [0.82, 6.379, 14.553], [13.418, 1.041, 12.381], [12.192, 12.093, 2.233], [13.184, 10.652, 8.31], [8.349, 3.044, 10.921], [7.493, 2.922, 5.187], [6.278, 9.844, 12.558], [11.007, 7.836, 1.137], [10.303, 2.617, 2.935], [2.549, 1.997, 5.756], [10.911, 14.088, 0.482], [0.025, 12.028, 2.139], [1.034, 14.643, 2.784], [2.901, 11.903, 10.004], [5.913, 4.442, 13.33], [9.424, 4.446, 8.536], [6.631, 7.629, 5.521], [12.343, 14.146, 6.556], [8.579, 5.328, 12.729], [1.443, 14.052, 8.831], [13.672, 6.167, 2.805], [6.109, 0.221, 11.526], [13.699, 11.746, 5.649], [3.006, 4.65, 0.491], [10.119, 14.298, 10.656], [6.25, 0.231, 5.678], [10.559, 10.744, 13.397], [4.379, 7.649, 12.837], [5.498, 2.965, 10.847], [5.096, 6.527, 10.214], [11.793, 4.297, 10.206], [14.003, 4.422, 0.444], [6.897, 10.4, 9.764], [6.187, 13.456, 0.342], [0.543, 7.298, 6.534], [8.816, 12.27, 5.571], [6.934, 5.882, 1.515], [7.09, 2.365, 15.082]], "Te": [[7.944, 0.387, 9.21], [4.239, 0.812, 7.64], [12.764, 8.322, 5.334], [6.177, 4.237, 7.333], [1.186, 12.835, 5.835], [11.388, 2.483, 13.658], [10.52, 12.564, 8.217], [14.08, 12.902, 9.824], [5.338, 3.816, 2.818], [12.859, 9.907, 0.43], [12.044, 6.167, 14.084], [13.846, 0.713, 3.952], [4.269, 12.887, 2.321], [0.891, 0.647, 0.166], [0.056, 6.433, 10.886], [4.599, 12.134, 13.101], [13.001, 5.972, 8.266], [9.604, 4.382, 0.882], [0.464, 12.295, 14.427], [1.245, 2.899, 1.932], [5.153, 12.079, 6.377], [2.587, 8.774, 5.01], [4.921, 8.712, 8.451], [10.449, 14.321, 4.44], [8.51, 12.297, 11.97], [0.693, 5.048, 4.326], [2.012, 0.395, 11.271], [0.521, 9.193, 8.788], [7.943, 11.159, 2.958], [9.847, 2.238, 6.918], [4.808, 0.705, 14.544], [2.036, 9.19, 12.487], [12.323, 13.486, 13.192], [7.875, 7.145, 10.677], [8.524, 6.647, 3.652], [2.468, 3.14, 13.137], [5.127, 8.327, 1.628], [11.608, 9.172, 11.292], [8.774, 8.995, 6.716], [7.584, 0.171, 2.393], [0.868, 8.21, 1.603], [8.801, 8.81, 14.747], [12.287, 4.114, 4.445], [0.294, 2.119, 7.455], [2.393, 5.736, 8.178], [12.502, 1.591, 9.665]]}}, "notes_on_the_results": {"why_null": "Values of youngs_modulus_gpa, bulk_modulus_gpa and shear_modulus_gpa that aren't known to be sound are left out."}, "run_times": ["melt and quench on a learned NEP in LAMMPS, and an anneal on PET-MAD-S 1.6, 6 runs (98 to 102 atoms): 851 to 1,510 s each on 4 vCPUs (AMD EPYC, Intel Xeon).", "r²SCAN+rVV10 relaxation in our DFT code, 5 runs (98 to 102 atoms): 91 to 277 s each on 8 vCPUs (Intel Xeon).", "r²SCAN optical spectrum and HSE06 levels in our DFT code, 5 runs (98 to 102 atoms): 165 to 487 s each on 16 vCPUs (Intel Xeon)."]}